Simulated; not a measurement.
{"formula": "PrB3O6", "space_group": "C2/c", "property": "large polarons", "method": {"name": "r²SCAN, by Fröhlich's model and Feynman's solution of it, from the band masses, the Born charges and the vibrations at Γ", "program": "our DFT code", "known_error": "In our tests on six simple semiconductors and halides, the electrons' coupling lay within 20% of the value that follows from measurements in five (listed by Devreese, arXiv:cond-mat/0004497) and was half of it in CuCl (whose measured phonon we took from memory), and holes, edges of d or f bands and compounds of Pb, Bi or Po weren't tested; none of those tests used our PAW files with 4f in the core."}, "notes": ["With 4f held in the core, the band edges are those of the other electrons, and the real crystal may have a 4f level between them.", "Masses are in electron masses, at the polar phonons' energy from each band edge, and α is the Fröhlich coupling. The model leaves out short-range forces, which can trap a carrier whatever its α.", "Here k is in the reciprocal vectors of the cell that is given.", "The remaining notes are on the crystal's structure and ground state.", "Pr is calculated as trivalent, with its 4f electrons held in the core, so their moment and levels are left out. Its PAW file is pslibrary's, regenerated with an added f projector that was set by agreement with VASP.", "Pr's filled 4f level can really lie above the anions' bands, and narrow the gap greatly.", "The gap in r²SCAN is usually too narrow, unless a real 4f level lies inside it."], "values": {"electron_frohlich_coupling": 4.57, "electron_polaron_binding_meV": 364, "electron_polaron_mass_m_e": null, "hole_frohlich_coupling": 4.81, "hole_polaron_binding_meV": 373, "hole_polaron_mass_m_e": null, "mean_longitudinal_polar_phonon_meV": 73}, "structure": {"cell": {"a": 9.852, "b": 8.141, "c": 6.421, "beta": 126.71}, "sites": [["Pr", "4e", 0, 0.1981, 0.25], ["B", "4e", 0, 0.7787, 0.25], ["B", "8f", 0.2257, 0.4319, 0.0826], ["O", "8f", 0.1025, 0.3122, 0.9915], ["O", "8f", 0.1058, 0.1128, 0.7135], ["O", "8f", 0.2009, 0.414, 0.4998]], "relaxed_in": "r²SCAN", "starting_structure": "a measured one from the Crystallography Open Database"}, "ground_state": {"method": "r²SCAN", "program": "our DFT code", "energy_above_hull_meV_per_atom": 0, "magnetic_order_without_4f_moments": "none"}, "notes_on_the_results": {"notes": ["ε∞ is 3.14 and ε₀ is 8.18, and 1/ε∞ − 1/ε₀, as a mean over directions, is 0.196. The longitudinal polar modes that screen most lie between 32 and 186 meV. One mean stands for them only roughly.", "Electrons, at a point near k = (0, 0.41, 0): the conductivity mass is 2.5, and α uses ⟨√m⟩² = 2.6. Summed over the polar modes, α is 4.57, and with a mean phonon of 74 meV the length √(ħ/2mω) is 4.5 Å. The polaron is bound by 364 meV, and its mass is 12. With the band's anisotropy, the coupling adds to the polaron's mass, to first order, as α = 5.86 would in a round band. By direction and band, the masses run from about 1.2 to 17 or more, so one mass stands for them only roughly. The polaron's mass counts as no value, since at so strong a coupling it rises steeply with any error in α, and the carrier may trap itself. Many carriers would lie further from the edge than the band was followed, so the conductivity mass and the polaron's mass are rough.", "Holes, at a point near k = (0, 0.74, 0): the conductivity mass is 2.5, and α uses ⟨√m⟩² = 2.8. Summed over the polar modes, α is 4.81, and with a mean phonon of 72 meV the length √(ħ/2mω) is 4.4 Å. The polaron is bound by 373 meV, and its mass is 12. With the band's anisotropy, the coupling adds to the polaron's mass, to first order, as α = 6.06 would in a round band. By direction and band, the masses run from about 1.1 to 10 or more, so one mass stands for them only roughly. The polaron's mass counts as no value, since at so strong a coupling it rises steeply with any error in α, and the carrier may trap itself.", "Each band within 0.12 eV of an edge is calculated out to 0.4 Å⁻¹ from it, and interpolated smoothly between the calculated directions. The conductivity mass is from the carriers' mean squared speed in those bands, by Boltzmann's weights. Their kT is set to two fifths of the phonons' energy, so that a parabolic band's current would be carried at that energy.", "For the coupling and the range of masses, a band is taken as a parabola in each direction, which understates α and the polaron's mass where it flattens further out. Where it doesn't reach the phonons' energy, the parabola is fitted where it comes nearest to that, and is rough. In the coupling, a split-off band counts by its Boltzmann factor at 300 K, or is left out if it's over 0.04 eV away and flat in some direction. A polaron's mass is the conductivity mass times the factor that Feynman's whole solution gives for the ellipsoid that best fits its band."]}, "run_times": {"this_property": ["Our DFT code, r²SCAN DFPT Γ-point phonons, permittivity and Born charges with their ground state (20 atoms, 48 k-points): 7.2 min on 16 vCPUs (Intel Xeon).", "Our DFT code, r²SCAN single point with band energies, 2 runs (20 atoms, 48 k-points, bands at 197 k-points): 16 to 20 s each on 16 vCPUs (Intel Xeon).", "Our DFT code, r²SCAN single point with band energies, 2 runs (20 atoms, 48 k-points, bands at 1 k-point): 8 s each on 4 vCPUs (Intel Xeon).", "Together these used 2.1 vCPU-hours."]}}